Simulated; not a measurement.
{"formula": "Ca3Al2Ge3", "space_group": "Cmcm", "property": "band gap", "method": {"name": "HSE06, without phonons or spin–orbit coupling", "program": "dft", "known_error": "In our tests HSE06 closed several narrow gaps, of up to 0.3 eV, and an optical one of 0.75 eV. A zero can also be false where the real crystal has a lower symmetry."}, "caution": "The crystal's structure or ground state is in some doubt; see the notes after the results.", "values": {"band_gap_eV": 0.0}, "structure": {"cell": {"a": 4.258, "b": 11.853, "c": 14.44}, "sites": [["Ca", "4c", 0, 0.1639, 0.25], ["Ca", "8f", 0, 0.4351, 0.1113], ["Al", "8f", 0, 0.261, 0.5906], ["Ge", "4c", 0, 0.8492, 0.25], ["Ge", "8f", 0, 0.127, 0.0507]], "relaxed_in": "r²SCAN", "starting_structure": "a calculated one from the Alexandria database"}, "ground_state": {"method": "r²SCAN", "program": "dft", "energy_above_hull_meV_per_atom": 53, "band_gap_eV": 0.0, "magnetic_order": "none"}, "notes_on_the_results": {"notes": ["The bands touch, cross or nearly do, so any gap is under 0.05 eV.", "The band edges aren't followed once the gap has closed, so how far the bands overlap or have crossed is unknown.", "The remaining notes are on the crystal's structure and ground state.", "The crystal lies 53 meV per atom above another structure of this formula, one from the Materials Project in space group Pnma.", "The ground state's bands, in r²SCAN, touch or overlap only slightly, and that functional can close a real gap."]}, "run_times": {"this_property": ["HSE06 single point with band energies (16 atoms, 54 k-points, bands at 9 k-points): 34 s on 32 vCPUs (Intel Xeon)."]}}